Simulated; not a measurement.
{"formula": "Rb3CeSc3Se8", "space_group": "R-3m", "property": "band gap", "method": {"name": "HSE06, without phonons or spin–orbit coupling, but for the values that name the coupling", "program": "dft", "known_error": "In our three tests on gaps that end in an empty f level, HSE06 without spin–orbit coupling lay 0 to 1.1 eV above the measured optical gap."}, "notes": ["The change that spin–orbit coupling makes to the gap is from HSE06 made self-consistent with it.", "Coordinates of k are in the reciprocal axes of the conventional cell.", "The remaining notes are on the crystal's structure and ground state.", "r²SCAN leaves the 4f electron of trivalent Ce at the Fermi level, which can make an insulator a metal. A partly filled 4f shell has several states in r²SCAN, and a calculation can end in one that is up to 0.1 eV per atom above the lowest."], "caution": "The crystal's structure or ground state is in some doubt; see the notes after the results.", "values": {"band_gap_eV": 1.88, "gap_type": "indirect", "valence_top_at": "Γ", "conduction_bottom_at": "zone-boundary point k = (0, 0, 1.5)", "least_direct_gap_eV": 1.93, "least_direct_gap_at": "zone-boundary point k = (0, 0, 1.5)", "band_gap_with_spin_orbit_eV": 1.66, "conduction_bottom_with_spin_orbit_at": "zone-boundary point k = (0, 0.5, 1)", "least_direct_gap_with_spin_orbit_eV": 1.76}, "structure": {"cell": {"a": 7.999, "c": 23.849}, "sites": [["Rb", "9d", 0.5, 0, 0.5], ["Ce", "3a", 0, 0, 0], ["Sc", "9e", 0.5, 0, 0], ["Se", "6c", 0, 0, 0.2713], ["Se", "18h", 0.1598, 0.8402, 0.6029]], "relaxed_in": "r²SCAN+rVV10", "starting_structure": "a calculated one from the Alexandria database"}, "ground_state": {"method": "r²SCAN+rVV10", "program": "dft", "energy_above_hull_meV_per_atom": 16, "band_gap_eV": 1.01, "magnetic_order": "none"}, "notes_on_the_results": {"notes": ["The remaining notes are on the crystal's structure and ground state.", "Its Ce comes out tetravalent, with no moment, which is doubtful in a compound without N, O, F or Cl: in our tests Ce was trivalent in all 30 such compounds that had a gap and a measured structure, though most of their formulas ask for that. So the real crystal, if it exists, may have moments on Ce, and then a narrower gap or none, whatever the method's usual error."]}, "run_times": {"this_property": ["HSE06 single point with band energies, 2 runs (15 atoms, bands at 2 k-points): 1.9 min (16 k-points) and 5.0 min (50 k-points) on 16 vCPUs (Intel Xeon).", "r²SCAN+SOC single point with band energies (15 atoms, 16 k-points, with a search for the band edges over many further k-points): 18 s on 16 vCPUs (Intel Xeon).", "HSE06+SOC single point with band energies (15 atoms, 16 k-points, bands at 1 k-point): 6.9 min on 32 vCPUs (Intel Xeon).", "r²SCAN single point, 2 runs (15 atoms): 14 s (25 k-points) and 21 s (108 k-points) on 4 vCPUs (Intel Xeon).", "r²SCAN single point with band energies, 2 runs (15 atoms, 25 k-points): 17 s (bands at 21 k-points) and 26 s (bands at 13 k-points) on 4 vCPUs (Intel Xeon).", "Together these used 5.7 vCPU-hours."]}}